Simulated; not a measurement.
{"formula": "La3Cu2In4", "space_group": "C2/m", "property": "magnetic moments under pressure", "method": {"name": "r²SCAN, from cells of slightly less and more volume with the shape and atoms relaxed, at 0 K", "program": "dft", "known_error": "In our tests of r²SCAN on three strongly magnetic metals, the net moment's fall with pressure was within 12% of the measured one in two of them, but three times too small in YFe₂, and in 29 crystals whose d ln m/d ln V was 1 or more, another meta-GGA found no magnetic order in half, and typically differed by a factor of two in the rest."}, "caution": "Some of these results are doubtful; see the notes after them.", "values": {"log_moment_slope_with_log_volume": null, "hydrostatic_bulk_modulus_GPa": 58.5}, "structure": {"cell": {"a": 11.481, "b": 4.764, "c": 9.205, "beta": 111.94}, "sites": [["La", "2a", 0, 0, 0], ["La", "4i", 0.3253, 0, 0.3551], ["Cu", "4i", 0.4023, 0, 0.7301], ["In", "4i", 0.03, 0, 0.3581], ["In", "4i", 0.2648, 0, 0.9147]], "relaxed_in": "r²SCAN", "starting_structure": "a calculated one from the Alexandria database"}, "ground_state": {"method": "r²SCAN", "program": "dft", "energy_above_hull_meV_per_atom": 17, "magnetic_order": "ferromagnetic", "kind_of_order_is_decided_in_this_method": false}, "notes_on_the_results": {"notes": ["With 2% less and more volume (steps of 0.02 in ln V), and the shape and atoms relaxed, in the same magnetic order, the pressure changes by +1.22 and −1.12 GPa, which is a bulk modulus of 58.5 GPa. Each 1% of volume changes a by 0.35%, b by 0.22% and c by 0.31%, and the angles too.", "The integral of the spin density's size, which is 0.09 μB per atom, changes by −3.11% when squeezed and by +1.49% when stretched. Those make no single slope, as where the spin state changes. The squeezed side alone gives a d ln m/d ln V of 1.56 and the stretched side 0.74, and neither counts as a result.", "Its elastic constants didn't settle whether the structure is mechanically stable, and these results are for it with its symmetry kept.", "The remaining notes are on the crystal's structure and ground state.", "The magnetic order is undecided, since the lowest states are too close to rank with confidence. DFT often gives a metal weak moments that the real one lacks, so this one's may not be real."]}, "run_times": {"this_property": ["r²SCAN relaxation in a fixed cell, 7 runs (9 atoms, 480 k-points, spin-polarised): from 67 s (3 steps) to 2.7 min (5 steps) on 16 vCPUs (AMD EPYC), summing to 13 min."]}}